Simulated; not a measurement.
{"formula": "Np2Co2In", "space_group": "P4/mbm", "property": "surface energy and work function", "of": {"face": "(1 1 0)", "termination": "half a plane of In, with Np at 0.88 Å beneath it as cut"}, "method": {"name": "r²SCAN on a slab", "program": "dft", "known_error": "In our r²SCAN tests on four faces of Fe and Ni, work functions were 0.25 to 1.0 eV too low, and Fe's mean surface energy matched measurement; other magnets' are untested."}, "notes": ["The slab was started in the crystal's magnetic order, and no other was tried at the face.", "Its f electrons can settle in other orbitals than the crystal's, which isn't checked directly. In our tests that moved a metal's surface energy by about 0.1 J/m², and made an oxide's far too high.", "The surface stress is rough: in our test on one face of a metal, it went from 0.8 to 1.9 N/m with the mesh and the thickness.", "The moments are sizes, for each element's outermost atoms, however deep those lie. Each is within a sphere whose radius is about 0.4 of its atom's shortest bond, so a change in that bond at the face changes the value by that alone.", "The cut leaves half of one plane on each side, and a face that ends in a whole plane can have very different values.", "The cut breaks 22.1 Np–In (3.28 Å), 11.0 Co–In (2.96 Å) and 11.0 Np–Co (2.74 Å) bonds per nm², for the two new faces together.", "The slab is bare and stoichiometric. A learned potential (PET-OMat) chose its cut and starting positions, from which r²SCAN relaxed it, with its middle held. A reconstruction may have been missed, and no other thickness was tried.", "The values leave out spin–orbit coupling.", "The remaining notes are on the crystal's structure and ground state.", "r²SCAN puts the magnetic metals Cr, Fe and Co too low in energy beside many of their compounds, so one that has been made can seem unstable, most of all where that element is among its competing phases.", "A partly filled 5f shell has several states in r²SCAN, and a calculation can end in one that is up to 0.1 eV per atom above the lowest, with another gap and another ranking of the magnetic orders. In our tests, r²SCAN's volumes for metals with moments on uranium, plutonium or americium ran from 6% too small to 15% too large.", "The ground state's moments on neptunium are the spins alone, without the orbital moments that spin–orbit coupling brings. The real moments on neptunium, and their order, may be quite different, and in many such metals they vanish.", "DFT can miss strong correlation in the 5f bands of neptunium, so the real states at the Fermi level may be quite different.", "r²SCAN can give a metal moments that are too large, or that the real one lacks, and can choose the wrong order."], "caution": "Some of these results are doubtful; see the notes after them.", "values": {"surface_energy_J_per_m2": 1.37, "work_function_eV": 3.59, "tensile_surface_stress_averaged_over_directions_N_per_m": 0.3, "outer_atoms_move_out_from_slab_middle_A": {"In": 0.01}, "moment_within_spheres_of_topmost_atoms_μB": {"Np": 3.78, "Co": 1.29}, "their_moment_within_spheres_in_the_crystal_μB": {"Np": 3.44, "Co": 1.25}}, "structure": {"cell": {"a": 7.557, "c": 3.391}, "sites": [["Np", "4g", 0.1678, 0.6678, 0], ["Co", "4h", 0.3694, 0.8694, 0.5], ["In", "2b", 0, 0, 0.5]], "relaxed_in": "r²SCAN", "starting_structure": "a calculated one from the Open Quantum Materials Database", "slab": {"atoms": 20, "thickness_A": 10.7, "surface_cell": {"a": 3.39, "b": 10.69, "gamma": 90.0}}}, "ground_state": {"method": "r²SCAN", "program": "dft", "energy_above_hull_meV_per_atom": 50, "magnetic_order": "ferrimagnetic"}, "notes_on_the_results": {"notes": ["The final run lies 0.03 J/m² above the end of the relaxation, so it may be in another state of its spins or orbitals, in which the atoms weren't relaxed.", "The final run leaves forces of up to 0.11 eV/Å, so the moves are rough.", "Another cut of this face gives 1.37 J/m², as the mean of its two sides."]}, "run_times": {"this_property": ["The learned potential PET-OMat, first guess at the structure, which DFT may not use (10 atoms): 11 s on 4 vCPUs (AMD EPYC).", "The learned potential PET-OMat, screening and relaxations of candidate slabs, 3 runs (at most 96 atoms): from 60 s (1 face) to 4.4 min (9 faces) on 16 vCPUs (AMD EPYC), summing to 6.5 min.", "r²SCAN relaxation in a fixed cell, with its SCF unconverged, 3 runs (spin-polarised, cell with vacuum): from 26 min (20 atoms, 55 k-points, 3 steps) to 73 min (50 atoms, 20 k-points) on 16 vCPUs (Intel Xeon), summing to 2.5 h.", "r²SCAN relaxation in a fixed cell, out of memory (50 atoms, 20 k-points, spin-polarised, cell with vacuum): 2 s on 32 vCPUs (Intel Xeon).", "r²SCAN relaxation in a fixed cell, 4 runs (spin-polarised, cell with vacuum): from 47 min (20 atoms, 44 k-points, 7 steps) to 4.7 h (20 atoms, 55 k-points, 12 steps) on 16 vCPUs (Intel Xeon), summing to 9.1 h.", "r²SCAN single point, 2 runs (spin-polarised, cell with vacuum): 32 min (20 atoms, 128 k-points) and 4.7 h (40 atoms, 64 k-points) on 32 vCPUs.", "r²SCAN single point, 5 runs (spin-polarised): from 4.8 min (10 atoms, 1,152 k-points) to 43 min (20 atoms, 96 k-points, cell with vacuum) on 16 vCPUs (Intel Xeon), summing to 1.7 h.", "r²SCAN single point, with its SCF unconverged (40 atoms, 64 k-points, spin-polarised, cell with vacuum): 81 min on 16 vCPUs (Intel Xeon).", "Together these used 403 vCPU-hours.", "These runs were for 5 cuts of its faces together."]}}